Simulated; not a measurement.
{"formula": "FeSnRuO6", "space_group": "P4_2nm", "property": "relaxed structure and formation energy", "method": {"name": "r²SCAN+U (U = 2.5 eV on Fe)", "program": "dft", "known_error": "On oxides and halides with a U in our tests, it missed measured formation enthalpies by 0.03 eV per atom and volumes by 1% on average. Its competing phases and elements may have used any of our builds. Put on one zero, their energies agreed within 0.13 meV per atom in nine of ten, but about one magnetic run in fifty ended in another state."}, "notes": ["A learned potential took the relaxation's first steps, and DFT finished it. No distortion of lower symmetry was looked for, except any that an order of spins or orbitals brings, so the crystal may be unstable against one.", "The values with spin–orbit coupling rest on a further run, with no atom moved and the spins started along c. All the others leave it out.", "The hull is built from a list of measured and predicted phases of these elements, in the same method. Most of those were relaxed by a learned potential and then loosely by DFT, which in a few left the potential's cell as it was.", "The energies of the metals with a U, and of O₂, F₂ and Cl₂, each have a shift that is fitted to measured formation enthalpies.", "A label such as O1 counts that element's sites, in the structure's order.", "Our list of phases has no other structure of this formula, so none was compared.", "The magnetic orders were compared without spin–orbit coupling, which is strong on Ru, and can change which is lowest.", "r²SCAN+U can choose the wrong magnetic order, or give one to a crystal that really has none."], "caution": "Some of these results are doubtful; see the notes after them.", "values": {"formation_energy_eV_per_atom": -1.547, "energy_above_hull_meV_per_atom": 35, "band_gap_eV": 0.0, "states_at_fermi_level_per_eV_per_atom": 0.03, "unenhanced_sommerfeld_coefficient_mJ_per_K2_per_mol_of_atoms": 0.06, "density_g_per_cm3": 6.18, "volume_Å3_per_atom": 11.09, "magnetic_order": "ferrimagnetic", "kind_of_order_is_decided_in_this_method": true, "net_moment_μB_per_formula_unit": 2.0, "formation_energy_with_spin_orbit_eV_per_atom": -1.545, "band_gap_with_spin_orbit_eV": 0.0, "states_at_fermi_level_with_spin_orbit_per_eV_per_atom": 0.03, "dimensions_of_bonding": 3, "is_polar": true, "nearest_neighbours_Å": {"Ru–O": 1.95, "Fe–O": 2.01, "Sn–O": 2.05}, "neighbours": {"Fe": "6 O (4 at 2.01 and 2 at 2.02 Å) [FeO₆ octahedron, angles 75 to 101°]", "Sn": "6 O (4 at 2.05 and 2 at 2.07 Å) [SnO₆ octahedron, angles 76 to 101°]", "Ru": "6 O at 1.95 Å [RuO₆ octahedron, angles 78 to 100°]", "O1": "1 Ru at 1.95 Å, 1 Fe at 2.02 Å and 1 Sn at 2.05 Å", "O2": "1 Ru at 1.95 Å, 1 Fe at 2.01 Å and 1 Sn at 2.07 Å", "O3": "1 Ru at 1.95 Å, 1 Fe at 2.01 Å and 1 Sn at 2.05 Å"}, "shortest_distances_of_other_pairs_Å": {"Fe–Sn": 3.07, "Sn–Ru": 3.1, "Fe–Ru": 3.11}, "lowest_mixture_of_other_formulas": [{"formula": "FeRuO4", "space_group": "P2_1/c", "share_of_atoms": 0.667, "formation_energy_eV_per_atom": -1.389, "structure_is_from": "Alexandria"}, {"formula": "SnO2", "space_group": "P4_2/mnm", "share_of_atoms": 0.333, "formation_energy_eV_per_atom": -1.968, "structure_is_from": "the Materials Project"}], "energy_above_that_mixture_meV_per_atom": 35}, "structure": {"cell": {"a": 4.638, "c": 9.278}, "sites": [["Fe", "2a", 0, 0, 0], ["Sn", "2a", 0, 0, 0.3307], ["Ru", "2a", 0, 0, 0.665], ["O", "4c", 0.1881, 0.1881, 0.8281], ["O", "4c", 0.1941, 0.1941, 0.506], ["O", "4c", 0.2028, 0.2028, 0.1628]], "relaxed_in": "r²SCAN+U (U = 2.5 eV on Fe)", "before_relaxation": {"source": "a calculated one from the Alexandria database", "space_group": "P4_2nm", "cell": {"a": 4.693, "c": 9.449}, "sites": [["Fe", "2a", 0, 0, 0], ["Sn", "2a", 0, 0, 0.3339], ["Ru", "2a", 0, 0, 0.6675], ["O", "4c", 0.1876, 0.1876, 0.8319], ["O", "4c", 0.1951, 0.1951, 0.5096], ["O", "4c", 0.2052, 0.2052, 0.1641]]}}, "notes_on_the_results": {"notes": ["The states at the Fermi level are averaged over about 0.1 eV. Its bands overlap so little that this average may be what gives it most of them, so they and the Sommerfeld coefficient are only rough.", "Through its 6 O, Fe shares edges with 1 Sn and 1 Ru, and corners with 4 Sn and 4 Ru. Through its 6 O, Sn shares edges with 1 Fe and 1 Ru, and corners with 4 Fe and 4 Ru. Through its 6 O, Ru shares edges with 1 Fe and 1 Sn, and corners with 4 Fe and 4 Sn.", "The formation energy is relative to Fe's fitted energy, grey Sn, hcp Ru and O₂'s fitted energy.", "Occupations of the d shells' natural orbitals, out of 1 for each spin, with U = 2.5 eV on Fe: Fe, majority 1.00, 0.99 × 3, 0.98 and minority 0.25 × 2, 0.12, 0.11, 0.05.", "The electrons with a U may settle in several states, and this is the lowest that a search found in this cell.", "Any gap is under 0.05 eV, as the valence and conduction bands touch or nearly do.", "With spin–orbit coupling it has no gap, as the valence and conduction bands, of both spins together, touch. Without it there is none, as they touch.", "The crystal comes out as a metal with its U, which suits insulators: a U favours moments, and an order of charges or orbitals that would open a gap can be missed."]}, "run_times": {"relaxation_and_ground_state": ["The learned potential PET-OMat, first guess at the structure, which DFT may not use (18 atoms): 10 s on 4 vCPUs (AMD EPYC).", "r²SCAN+U single point, 16 runs (18 atoms): from 14 s (100 k-points, light settings) to 47 s (192 k-points, spin-polarised) on 4 vCPUs (AMD EPYC), summing to 7.8 min.", "r²SCAN+U single point, 11 runs (spin-polarised): from 15 s (36 atoms, 75 k-points, light settings) to 34 s (36 atoms, 64 k-points, light settings) on 16 vCPUs (AMD EPYC), summing to 4.3 min.", "r²SCAN+U search for the lowest filling of the orbitals, 2 runs (18 atoms, 16 k-points, spin-polarised, light settings): 14 to 70 s each on 4 vCPUs (AMD EPYC).", "r²SCAN+U relaxation, 3 runs (18 atoms, spin-polarised, 6 steps): from 23 s (100 k-points) to 34 s (192 k-points) on 16 vCPUs (AMD EPYC), summing to 83 s.", "r²SCAN+U single point with band energies, 3 runs (18 atoms, 432 k-points, spin-polarised): from 22 s (bands at 6 k-points) to 85 s (bands at 365 k-points) on 16 vCPUs (AMD EPYC), summing to 2.9 min.", "r²SCAN+U single point with density of states (18 atoms, 128 k-points, 1,024-point k-mesh for the density of states, spin-polarised): 31 s on 16 vCPUs (AMD EPYC).", "r²SCAN+U+SOC single point with density of states (18 atoms, 128 k-points, 1,024-point k-mesh for the density of states): 3.8 min on 16 vCPUs (AMD EPYC).", "r²SCAN+U+SOC single point with band energies (18 atoms, 128 k-points, bands at 17 k-points): 1.8 min on 16 vCPUs (AMD EPYC).", "Together these used 4.6 vCPU-hours."]}}